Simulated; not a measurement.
{"formula": "Fe2Al", "space_group": "Pnma", "property": "magnetocrystalline anisotropy and orbital moments", "method": {"name": "r²SCAN with spin–orbit coupling, in the projected form, by second variation, summed by tetrahedra, without the spins' canting", "program": "dft", "known_error": "On 20 ferromagnetic metals in our tests, given their measured structures and orders, it had the measured easy direction for 16 and the anisotropy constant within a factor of two for 10, but another order can reverse its sign. r²SCAN has no unique form for spins that can tilt. On 60 random magnets with small cells, in the DFT code but with smearing, older PAW data and coarser k-meshes, the spin–orbit part in its multicollinear form, which we trust less, differed from the projected form's by a median of 21%, and had the other sign for 6."}, "notes": ["The anisotropy field is 2K/M, the magnetic hardness is √(K/μ₀M²), and the bound on the energy product is for a coercivity as large as that field.", "The anisotropy is for 0 K, and includes the dipolar energy. We haven't tested the orbital moments against measurements.", "An element's sites are numbered as they come in the structure.", "The remaining notes are on the crystal's structure and ground state.", "r²SCAN puts the magnetic metals Cr, Fe and Co too low in energy beside many of their compounds, so one that has been made can seem unstable, most of all where that element is among its competing phases.", "r²SCAN can give a metal moments that are too large, or that the real one lacks, and can choose the wrong order."], "structure": {"cell": {"a": 5.07, "b": 3.962, "c": 7.414}, "sites": [["Fe", "4c", 0.0516, 0.25, 0.2345], ["Fe", "4c", 0.1643, 0.25, 0.9026], ["Al", "4c", 0.1697, 0.25, 0.5732]], "relaxed_in": "r²SCAN", "starting_structure": "a calculated one from the Alexandria database"}, "values": {"anisotropy_constant_MJ_per_m3": 0.57, "anisotropy_energy_meV_per_magnetic_atom": 0.067, "easy_axis": "c", "hard_axis": "b", "direction_is_clear_of_the_k_point_error": true, "anisotropy_field_T": 0.95, "magnetic_hardness_parameter": 0.56, "bound_on_the_energy_product_kJ_per_m3": 462, "spin_magnetisation_T": 1.52, "orbital_moments_μB": {"spins along c": {"Fe1": 0.058, "Fe2": 0.06, "Al": -0.001}, "spins along a": {"Fe1": 0.05, "Fe2": 0.054, "Al": -0.002}}}, "ground_state": {"method": "r²SCAN", "program": "dft", "energy_above_hull_meV_per_atom": 36, "magnetic_order": "ferromagnetic"}, "notes_on_the_results": {"notes": ["Spin–orbit coupling is added to the collinear state by second variation. In r²SCAN the spin moments within atomic spheres are Fe1 2.70, Fe2 2.47, Al −0.09 μB.", "The easiest direction is c. Spins along a cost 0.067 meV per magnetic atom more, and along b, the hardest, 0.147. The barrier between the first two is K = 0.57 MJ/m³, to within about 0.02 from the k-points and how they are summed.", "In meV per magnetic atom, the energy along a less that along c is made of +0.072 from spin–orbit coupling in second variation with smearing, +0.001 from removing the smearing and −0.006 from the dipolar fields between the atoms (without a sample's shape). Half the change in each element's spin–orbit energy is Fe +0.071, Al +0.000. That splits what two elements cause together equally between them, and would add up to the first part if second order were exact.", "Orbital moments are means over a site's atoms, projected on orthogonalised (Löwdin) atomic orbitals, in second variation, and positive where parallel to the atom's spin.", "The dipolar part is summed over the spin density of the run without spin–orbit coupling. It leaves out each atom's field on itself, taking an atom to be all the points that lie nearest to it.", "In its projected form, r²SCAN sees the spin density only along the direction that is being tested, so a tilt of the spins away from that direction has no exchange field. Symmetry lets the spins cant when they lie along some of these directions. The projected form leaves out the energy of that canting, which can exceed the whole anisotropy, and reverse its sign.", "The finest k-mesh has 2,560 points. The directions' energies are summed on it by tetrahedra, which have no smearing but converge more slowly with the k-mesh. The density, the spin and orbital moments and the elements' shares have a Gaussian smearing of 0.1 eV. The PAW data and the cutoff, of 561 eV, are the defaults of the DFT code.", "The remaining notes are on the crystal's structure and ground state.", "The crystal lies 36 meV per atom above another structure of this formula, one from Alexandria in space group P-3m1."]}, "run_times": {"this_property": ["r²SCAN single point (12 atoms, 320 k-points, spin-polarised): 66 s on 4 vCPUs (Intel Xeon).", "NumPy and SciPy, dipolar sum over the spin density: 13 s on 4 vCPUs (Intel Xeon).", "r²SCAN single point with force-theorem magnetic anisotropy, continued from the converged state (12 atoms, 320 k-points, 2,560-point k-mesh for the non-self-consistent bands, spin-polarised): 14 min on 4 vCPUs (Intel Xeon).", "Together these used 61 vCPU-minutes."]}}